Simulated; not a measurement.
{"formula": "Ir0.746Pt0.254", "space_group": "Fm-3m", "property": "random alloy", "of": {"alloy": "Ir1-xPtx", "x": 0.254}, "method": {"name": "r²SCAN on a special quasirandom cell of 63 atoms, at 0 K and without the entropy of mixing", "program": "The DFT code, and icet 4.0 for the arrangement", "known_error": "In our tests on six alloys of two metals, the mixing energy missed the measured or fitted one by 17 meV per atom on average, and by 48 in Cu–Au."}, "notes": ["Neither end member was found to have moments, and the cell was calculated without spin.", "The distances are means over each shared site's 12 nearest atoms.", "The formation energy is relative to fcc Ir and fcc Pt.", "Our list of phases has no other structure of this formula, so none was compared."], "structure": {"cell": {"a": 3.868}, "sites": [[{"Ir": 0.746, "Pt": 0.254}, "4a", 0, 0, 0]], "relaxed_in": "r²SCAN", "starting_structure": "one between the relaxed Ir and Pt, both begun in the structure of Ir, which is a measured one from the Crystallography Open Database"}, "values": {"mixing_energy_meV_per_atom": 48.6, "interaction_parameter_eV_per_shared_site": 0.257, "formation_energy_eV_per_atom": 0.049, "density_g_per_cm3": 22.14, "volume_Å3_per_atom": 14.47, "volume_above_vegards_law_percent": 0.0, "mean_nearest_neighbour_distances_Å": {"Ir–Ir": 2.72, "Ir–Pt": 2.75, "Pt–Pt": 2.76}}, "ground_state": {"method": "r²SCAN", "program": "dft", "energy_above_hull_meV_per_atom": 49}, "notes_on_the_results": {"notes": ["The mixing energy takes the end members on the cell's own k-points, and would be 47.9 meV per atom with them on their usual meshes. In our tests on small cells of metals, the k-points left errors of up to 4 meV per atom in the mixing energy.", "The structure is the supercell's average, in Ir's symmetry, and the atoms lie up to 0.07 Å from its sites. A learned potential took the relaxation's first steps, and DFT finished it."]}, "run_times": {"this_property": ["r²SCAN single point, 14 runs: from 1 s (1 atom, 16×16×16 k-mesh, light settings) to 29 s (1 atom, 7,560 k-points) on 4 vCPUs (AMD EPYC), summing to 1.9 min.", "r²SCAN single point (63 atoms, 120 k-points): 29 min on 16 vCPUs (AMD EPYC).", "r²SCAN relaxation, 6 runs (1 atom): from 1 s (13×13×13 k-mesh, 2 steps) to 7 s (24×24×24 k-mesh, 4 steps) on 4 vCPUs (AMD EPYC), summing to 27 s.", "r²SCAN relaxation (63 atoms, 48 k-points, 5 steps): 43 min on 16 vCPUs (AMD EPYC).", "r²SCAN single point with band energies, 2 runs (1 atom, 14×14×14 k-mesh): 2 s (bands at 413 k-points) and 2 s (bands at 376 k-points) on 4 vCPUs.", "r²SCAN single point with density of states (1 atom, 21×21×21 k-mesh): 2 s on 4 vCPUs (AMD EPYC).", "r²SCAN+SOC single point with density of states (1 atom, 21×21×21 k-mesh): 8 s on 4 vCPUs (AMD EPYC).", "The learned potential PET-MAD, first guess at the structure, which DFT may not use (1 atom): 10 s on 4 vCPUs (AMD EPYC).", "The learned potential PET-MAD, relaxations of the shaken end members, with the choice of their supercell (63 atoms): 66 s on 4 vCPUs (AMD EPYC).", "icet and the learned potential PET-MAD, search for a special quasirandom structure, and its relaxation to start DFT from (63 atoms): 38 s on 4 vCPUs (Intel Xeon).", "Together these used 19 vCPU-hours.", "Of these, the runs added for a random alloy's supercell used 19 vCPU-hours.", "Its runs, timed or not, include those on its pure end members."]}}